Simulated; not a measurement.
{"formula": "C18H6Ca3O12", "space_group": "R-3", "property": "refractive index and optical absorption", "method": {"name": "r²SCAN+rVV10 by independent particles, moved to HSE06's gap, without excitons, local fields, phonons or spin–orbit coupling", "program": "dft", "known_error": "In our tests on 54 crystals with direct gaps over 1.2 eV, it missed the refractive index measured below the gap by 3% on average, while Abbe numbers were about a quarter too high, and absorption near the edge was often only half the measured."}, "notes": ["Local fields, which are strong in a molecule or a molecular ion, would lower the index most along its bonds, and can halve the birefringence, though they hardly changed a carbonate's.", "Coordinates of k are in the reciprocal axes of the conventional cell.", "The remaining notes are on the crystal's structure and ground state.", "The gap in r²SCAN+rVV10 is typically 20 to 30% too narrow, by our tests."], "values": {"refractive_index_at_long_wavelengths": 1.78, "electronic_permittivity": 3.15, "refractive_index_at_589_nm": 1.82, "refractive_index_at_589_nm_by_polarisation": {"across c": 1.96, "along c": 1.52}, "birefringence_at_long_wavelengths": 0.392, "birefringence_at_589_nm": 0.444, "abbe_number": 22, "onset_of_direct_absorption_at_1_per_μm_eV": 4.55, "onset_above_band_gap_eV": 0.04, "onset_of_direct_absorption_at_10_per_μm_eV": 4.99, "direct_absorption_at_589_nm_per_μm": 0, "efficiency_of_an_ideal_solar_cell_0.5_μm_thick_by_direct_absorption_percent": 0.0}, "structure": {"cell": {"a": 8.981, "c": 18.837}, "sites": [["Ca", "3a", 0, 0, 0], ["Ca", "6c", 0, 0, 0.1757], ["H", "18f", 0.0162, 0.2832, 0.4117], ["C", "18f", 0.0037, 0.3559, 0.2471], ["C", "18f", 0.009, 0.1591, 0.409], ["C", "18f", 0.0091, 0.1597, 0.5906], ["O", "18f", 0.0005, 0.2182, 0.234], ["O", "18f", 0.0367, 0.8338, 0.0832]], "relaxed_in": "r²SCAN+rVV10", "starting_structure": "a measured one from the Crystallography Open Database"}, "ground_state": {"method": "r²SCAN+rVV10", "program": "dft", "energy_above_hull_meV_per_atom": 171, "magnetic_order": "none"}, "notes_on_the_results": {"notes": ["Every transition is moved up by 0.80 eV, which makes the least direct gap 4.52 eV, as in HSE06. That is also its band gap.", "The transition across r²SCAN+rVV10's least direct gap, at the zone-boundary point k = (0.5, 0, 0.5), is forbidden or nearly so: its Kane energy 2|p|²/m is under 0.01 eV. The first transition at that point whose mean Kane energy is 1 eV or more lies 0.54 eV higher.", "Some polarisation reaches 1 per μm at 4.55 eV, and at 5.02 eV all of them do, a spread of 0.47 eV. By axis, it is first reached at 4.55 eV across c and 5.02 eV along c.", "Up to 12 eV, the mean ε₂, smoothed, has peaks of 10 at 5.2 eV, 2.7 at 6.1 eV, 1.5 at 7.4 eV and 2.3 at 9.4 eV.", "The onsets share the error of HSE06's gap. In our tests on crystals other than halides to which it gave 4 to 6 eV, HSE06 missed 14 measured band gaps by 0.4 eV on average, nearly always too narrow, and 28 edges of absorption by as much, either way."]}, "run_times": {"this_property": ["HSE06 single point with band energies (39 atoms, 16 k-points, bands at 4 k-points): 49 s on 16 vCPUs (AMD EPYC).", "r²SCAN+rVV10 single point with independent-particle optics, 2 runs (39 atoms, 50 k-points): 15 s (1 k-point for the optics, 77 empty bands) and 2.1 min (117 empty bands) on 16 vCPUs (AMD EPYC).", "Together these used 51 vCPU-minutes."]}}